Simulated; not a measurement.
{"fragment": "SiH2OCH(CH3)2", "formula": "SiC3H9O", "face": "Ti₅Si₃(0001)", "about": "Part of a network of reactions for the thermal atomic layer deposition of Ti5Si3 on itself. The slab was cut from the crystal at rev-vdW-DF2's lattice (a = 7.444, c = 5.105 Å), and is 7.7 Å thick, with its lowest 53% of atoms held and Si and Ti outermost. In rev-vdW-DF2 it had the lowest surface energy of 13 endings of 3 low-index faces that aren't polar, each in its smallest cell, at chemical potentials midway between those of the film's equilibria with its two neighbouring solids. It's a magnet in rev-vdW-DF2, with up to 0.3 μB on an atom, and the learned potentials that proposed its structures take no spin. In rev-vdW-DF2's tests of this slab with Cl, CO and an adatom, a finer k-mesh than the energies' moved an energy of adsorption by up to 0.005 eV (0.2%), and more held layers by 0.08 eV (3.8%), where the percentages are of those energies' mean size. The moments lie in the slab's held underside, and the calculated crystal has none. They vary by a few μB a cell with the method and the k-mesh, at little cost in energy. r²SCAN+rVV10 would make the clean slab a stronger magnet, and 10 meV an atom lower than without spin, but that state isn't used.", "method": "Plane-wave PAW DFT. rev-vdW-DF2 made the structures and vibrations, from starts that learned potentials proposed, and r²SCAN+rVV10, optB88-vdW and RPBE are single points on those structures. optB88-vdW is close kin to rev-vdW-DF2, so their agreement shows little, and RPBE has no dispersion, so it binds large fragments too weakly. A star marks what is adsorbed. Each fragment is alone in its cell on a clean face, where a film that grows is crowded and rough. Energies are electronic, with no zero-point energy unless they say so. The slab is Ti54Si36, with its lowest 48 atoms held, in a cell of 1.44 nm² by 25 Å, with a dipole correction. Its k-mesh is 2×2 shifted for structures and 3×3 shifted for energies, which are extrapolated from a Gaussian smearing of 0.2 eV. Each energy had a search for lower electronic states. rev-vdW-DF2's also tested for a magnet, and the other methods have spin only where it found one. Free molecules and solids were relaxed in rev-vdW-DF2 too, in cells and meshes of their own, and each method has one cutoff for them and the slab. Atoms count as bonded within 1.22 times the sum of their covalent radii plus 0.1 Å, and hollows of different stacking aren't told apart. Wavenumbers are with the slab held still, so by the reduced mass the stretch of a bond to one of its atoms is too low, by up to about half where that atom is much the lighter.", "search": "The learned potential PET-MAD relaxed 112 starts, which were made by docking it at random sites. It then tried 96 changes to the lowest. Another learned potential relaxed 144 more starts. DFT relaxed 5 of the proposed structures.", "known_errors": ["Against 9 binding energies of H, O and small molecules on Ru, Rh and Ir, derived from measurements, the mean absolute error was 0.33 eV (29% of the mean size) in rev-vdW-DF2, 0.49 (43%) in r²SCAN+rVV10, 0.33 (29%) in optB88-vdW and 0.29 (25%) in RPBE. In rev-vdW-DF2, all of them were too strong. RPBE's error is mostly that of NH₃ and two alkanes, which it binds too weakly or not at all. In rev-vdW-DF2, 7 differences between them of over 0.2 eV (0.61 on average) were 25% off, and 100% had the right sign. So rev-vdW-DF2 missed our pass mark (0.2 eV and 25%, with differences under 50% off and 85% right in sign). Trends between faces are barely tested. No measured case had a halogen, a precursor or a large ligand, or was on Mo or a compound.", "A random 75 early fragments were searched again, about three times as hard and from another seed. In rev-vdW-DF2 that found a state over 0.1 eV lower (3% of a mean formation energy) in 6 of them, by at most 0.8 eV. The larger ones among them had had about 50 to 65 starts on PET-MAD, where later ones have 112."], "first_starts_that_became_something_else_on_PET-MAD": {"SiHOCH(CH3)2* + H*": 17, "CH3CH(CH3)O* + SiH2*": 2}, "formation_energy_eV": {"reaction": "3 CH4(g) + H2O(g) + SiH4(g) → SiH2OCH(CH3)2* + 4.5 H2(g)", "rev-vdW-DF2": -1.2, "r²SCAN+rVV10": -1.1, "optB88-vdW": -1.24, "RPBE": 0.6, "range": "1.84 eV, 178% of their mean size (0.14 eV without RPBE)", "signs": "differ, but only by RPBE's"}, "in_rev-vdW-DF2": {"bonded": "O to 1 Ti; Si to 3 Ti; H to 1 Ti", "bonds_to_the_slab_Å": {"O11–Ti(s)": [2.12], "Si12–Ti(s)": [2.54, 2.64, 2.66], "H14–Ti(s)": [2.03]}, "own_bonds_Å": {"C1–C5": 1.52, "C5–C7": 1.52, "C5–O11": 1.47, "O11–Si12": 1.73, "Si12–H13": 1.5, "Si12–H14": 1.57}, "bader_charge_e": -0.69, "bader_charges_e": {"C1": 0.03, "C5": 0.44, "C7": 0.02, "O11": -1.35, "Si12": 1.42}, "work_function_eV": {"clean": 4.54, "with_it": 4.05}, "d_band_centre_of_the_bonded_atoms_when_clean_eV": 0.95, "moment_of_the_cell_μB": {"clean": 2.07, "with_it": 2.46}, "largest_move_of_a_slab_atom_Å": 0.2, "wavenumbers_cm-1": "44 76 88 127 148 203 216 227 251 291 341 397 436 451 615 652 775 833 900 905 916 1050 1080 1125 1159 1316 1326 1354 1368 1424 1426 1438 1448 1717 2083 2927 2938 2943 3006 3012 3015 3022", "poses_and_their_eV_above_it_on_the_structures_mesh": [["O to 1 Ti; Si to 3 Ti; H to 1 Ti", 0.0], ["O to 1 Ti; Si to 3 Ti; H to 1 Ti", 0.02], ["Si to 3 Ti; H to 1 Ti (×2)", 0.24]], "structure_Å": "C1 0.00 0.00 3.54; H2 -0.09 -0.48 4.53; H3 -0.07 -0.77 2.76; H4 0.99 0.47 3.48; C5 -1.10 1.03 3.37; H6 -1.00 1.82 4.13; C7 -2.50 0.44 3.42; H8 -2.67 -0.05 4.39; H9 -2.63 -0.32 2.62; H10 -3.27 1.22 3.28; O11 -0.89 1.69 2.07; Si12 -1.04 3.38 1.70; H13 -1.83 3.91 2.86; H14 0.40 4.01 1.87; Ti(s) -1.12 1.37 -0.01; Ti(s) -2.66 4.18 -0.26; Ti(s) 0.49 4.22 -0.15"}, "doubts": ["Some of these results are doubtful; see the notes after them."], "notes_on_the_results": {"doubts": ["It has no spin in r²SCAN+rVV10, which would make the slab a stronger magnet. Its energy includes rev-vdW-DF2's change with spin less the clean slab's, of -0.01 eV.", "It had the program's warning on its electronic state: unconfirmed state."]}, "run_times": ["a search for a fragment's poses with the learned potential PET-MAD (104 atoms): 1,123 s on 16 vCPUs (AMD EPYC).", "relaxations with a learned potential, and not DFT (104 atoms): 37 s on one shared H100.", "rev-vdW-DF2 relaxation of a slab, 6 runs (90 to 104 atoms): 360 to 1,778 s each on 16 vCPUs (AMD EPYC, Intel Xeon).", "rev-vdW-DF2 single point on a slab, with a search for lower electronic states, 4 runs (90 to 104 atoms): 38 to 9,352 s each on 16 vCPUs (AMD EPYC, Intel Xeon).", "r²SCAN+rVV10 single point on a slab, with a search for lower electronic states, 2 runs (90 to 104 atoms): 188 to 334 s each on 16 vCPUs (AMD EPYC, Intel Xeon).", "optB88-vdW single point on a slab, with a search for lower electronic states (90 atoms): 889 s on 16 vCPUs (AMD EPYC).", "RPBE single point on a slab, with a search for lower electronic states (90 atoms): 1,175 s on 16 vCPUs (AMD EPYC).", "rev-vdW-DF2 single point on a slab, with a search for lower electronic states (104 atoms): 1,887 s on 32 vCPUs (Intel Xeon).", "rev-vdW-DF2 force constants of an adsorbate by finite differences in the DFT code, 3 runs (104 atoms): 1,192 to 2,555 s each on 16 vCPUs (AMD EPYC, Intel Xeon).", "optB88-vdW single point on a slab, with a search for lower electronic states (104 atoms): 939 s on 32 vCPUs (AMD EPYC).", "RPBE single point on a slab, with a search for lower electronic states (104 atoms): 998 s on 32 vCPUs (Intel Xeon)."]}